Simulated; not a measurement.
{"formula": "Y3NiCu3", "space_group": "C2/m", "property": "optical response and colour of a metal", "method": {"name": "r²SCAN", "program": "dft", "known_error": "In our tests on 21 metals, its reflectance near 633 nm missed the measured one by 4 percentage points in the median, but by 19 to 28 in copper, TiN and AuAl₂, and in an earlier test by 38 in VN."}, "notes": ["The spectrum is that of independent particles, without local fields or spin–orbit coupling. The free electrons' damping isn't calculated, but taken as 0.1 eV. The transitions between bands are smeared by 0.1 eV, and their lifetimes, which would smooth peaks and dips, are left out.", "A reflectance is a flat surface's at normal incidence, and the colour is that of its mirror reflection in daylight. They and ε are means over polarisations. The film is free-standing and has that mean ε, and the sunlight is AM1.5G. The sphere is far smaller than the wavelength, and a value for a range is a mean over photon energy.", "r²SCAN puts the filled d bands of Cu too high, so any transitions from them begin too low, in a true metal by some tenths of an eV.", "The lowest plasmon is taken as the first energy at which ε₁ rises through zero with an ε₂ under 2, or under 5 if that zero is sharp. The strongest peak of energy loss can lie far higher. Over 8 eV ε₁ often grazes zero, so the plasmon can be many eV wide, and another zero could have counted. Its energy hasn't been tested against measurement."], "structure": {"cell": {"a": 10.068, "b": 3.888, "c": 14.901, "beta": 108.42}, "sites": [["Y", "4i", 0.0575, 0, 0.3965], ["Y", "4i", 0.103, 0, 0.9222], ["Y", "4i", 0.2563, 0, 0.2388], ["Ni", "4i", 0.2501, 0, 0.6205], ["Cu", "4i", 0.3726, 0, 0.4532], ["Cu", "4i", 0.3946, 0, 0.9222], ["Cu", "4i", 0.4551, 0, 0.7661]], "relaxed_in": "r²SCAN", "starting_structure": "a calculated one from the Alexandria database"}, "values": {"unscreened_plasma_energy_of_free_electrons_eV": 3.17, "least_unscreened_plasma_energy_over_polarisations_eV": 2.54, "polarisation_of_plasmon_and_onset": "in the direction in which the crystal conducts best", "lowest_plasmon_eV": 12.7, "interband_onset_eV": null, "reflectance_percent": {"450 nm": 51, "550 nm": 58, "633 nm": 62, "650 nm": 62}, "permittivity_at_633_nm": {"ε1": -8.3, "ε2": 16}, "interband_ε2": {"0.5 eV": 82, "0.75 eV": 49, "1 eV": 37, "1.25 eV": 27, "1.5 eV": 25, "2 eV": 15, "3 eV": 8.6, "5 eV": 5.5}, "plasmonic_quality_−ε1/ε2_at_633_nm": 0.52, "colour_CIELAB": {"L*": 81, "a*": 1, "b*": 6, "C*": 6}, "sunlight_absorbed_by_an_opaque_piece_percent": 37, "daylight_through_a_10_nm_film_percent": 31, "width_of_hyperbolic_range_eV": 0.0, "absorption_of_a_small_sphere_in_water_um2_per_um3": {"400 to 700 nm": 23, "700 to 1350 nm": 5.3}, "mean_interband_ε2_from_800_to_2500_nm": 40}, "ground_state": {"method": "r²SCAN", "program": "dft", "energy_above_hull_meV_per_atom": 19, "magnetic_order": "none"}, "notes_on_the_results": {"notes": ["The free electrons' plasma energy is 3.17 eV (3.9 along b, 2.9 at 9° from c and 2.5 nearly perpendicular to the bc plane). The plasmon is given for light polarised in the direction in which the crystal conducts best. With the transitions between bands, the lowest plasmon lies at 12.70 eV, where that polarisation's ε₁ rises through zero and ε₂, with the free electrons' part, is 0.67.", "For light polarised in the direction in which the crystal conducts best, the ε₂ of the transitions between bands is already over 1 at 0.3 eV, the lowest energy that is looked at, so no onset is given. A clear window, in which it stays under 1 just above the plasmon, is looked for only where the plasmon lies under 5 eV.", "At 633 nm, by axis, ε is −12 + 17i along b, −9.6 + 18i perpendicular to the bc plane and −3.6 + 13i along c. Depending on the polarisation, the reflectance runs from 53 to 67%, a contrast of 14 points.", "The absorption of a small sphere of it in water has no strong, clear peak between 0.5 and 5 eV, but rises to 91 μm² per μm³ by 5 eV. The sphere's plasmon needs ε₁ near −3.5 and a small ε₂.", "From 5.89 eV to 6.53 eV, ε₁ is negative for one polarisation and positive for another, and that is the widest of several such stretches. But to count as hyperbolic it has to be larger in size than ε₂ in both, and no such range is 0.05 eV wide. Within that stretch it comes nearest at 6.28 eV, where ε is −1.4 + 3.2i along b and 0.97 + 4.2i at 33° from c."]}, "run_times": {"this_property": ["r²SCAN single point with independent-particle optics (14 atoms, 225 k-points, 231 bands, k·p interpolation between the k-points): 2.2 min on 16 vCPUs (AMD EPYC)."]}}